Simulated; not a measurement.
{"formula": "Ta2RhSe6", "space_group": "C2/m", "property": "one free layer's structure and bands, and the energy to peel it off the crystal", "method": {"name": "r²SCAN+rVV10", "program": "dft", "known_error": "In our tests its exfoliation energies lay within the wide scatter of measurements for three crystals and 35% under the one measurement for a fourth, and of gapless layers only graphene has been compared, whose work function it put 0.3 eV too low."}, "notes": ["The layer's values leave out spin–orbit coupling.", "The shortest contact between the crystal's layers is Se–Se.", "The layer was relaxed with about 14 Å of vacuum between its images, keeping its symmetry, and wasn't tested for distortions or unstable vibrations. Its cell is converged to about 0.3% by its stress, with any steps made between relaxations in fixed cells.", "The space group and the ground state are the bulk crystal's, as are the sizes of the errors in the later notes, though their warnings about the method hold for the layer too."], "values": {"exfoliation_energy_meV_per_Å2": 22.8, "exfoliation_energy_meV_per_atom": 80, "layer_band_gap_eV": 0.0, "layer_states_at_fermi_level_per_eV_per_atom": 0.24, "layer_work_function_eV": 5.55, "layer_magnetic_order": "none", "layer_thickness_between_outermost_nuclei_Å": 3.88, "layer_strain_when_freed_percent": {"least": -0.4, "greatest": 0.1}, "layer_spacing_in_the_crystal_Å": 6.28, "shortest_contact_between_layers_Å": 3.52}, "structure": {"free_layer": {"layer_group_in_its_standard_setting": "c2/m11", "cell": {"a": 3.326, "b": 9.571, "gamma": 100.0}, "columns": ["element", "x", "y", "height_Å"], "atoms": [["Rh", 0.0, 0.0, 0.0], ["Ta", 0.3525, 0.705, -0.431], ["Ta", 0.6475, 0.2949, 0.431], ["Se", 0.9221, 0.8441, -1.941], ["Se", 0.1053, 0.2106, -1.409], ["Se", 0.7574, 0.5148, -1.359], ["Se", 0.2426, 0.4852, 1.359], ["Se", 0.8947, 0.7894, 1.409], ["Se", 0.078, 0.1559, 1.941]], "relaxed_in": "r²SCAN+rVV10"}, "bulk_crystal": {"cell": {"a": 12.732, "b": 3.323, "c": 10.483, "beta": 117.08}, "sites": [["Rh", "2a", 0, 0, 0], ["Ta", "4i", 0.3226, 0, 0.7116], ["Se", "4i", 0.0049, 0, 0.2356], ["Se", "4i", 0.2144, 0, 0.1232], ["Se", "4i", 0.3391, 0, 0.4603]], "relaxed_in": "r²SCAN+rVV10", "starting_structure": "a calculated one from the Alexandria database"}}, "ground_state": {"method": "r²SCAN+rVV10", "program": "dft", "energy_above_hull_meV_per_atom": 80, "magnetic_order": "none"}, "run_times": {"this_property": ["r²SCAN+rVV10 single point, 15 runs (9 atoms): from 20 s (102 k-points, cell with vacuum) to 80 s (1,122 k-points) on 16 vCPUs, summing to 10 min.", "r²SCAN+rVV10 relaxation in a fixed cell, 4 runs (9 atoms, 102 k-points, cell with vacuum): from 22 s (5 steps) to 38 s (6 steps) on 16 vCPUs (Intel Xeon), summing to 2.1 min.", "r²SCAN+rVV10 single point with band energies (9 atoms, 102 k-points, bands at 114 k-points, cell with vacuum): 40 s on 16 vCPUs (Intel Xeon).", "Together these used 3.5 vCPU-hours."]}}